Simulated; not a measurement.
{"conductor": "Mo (bcc)", "grain_boundary": "asymmetric 45.0° boundary (4 -4 1)/(-1 -14 10) (Σ99)", "series": ["Asymmetric high-angle grain boundaries in Mo (bcc)", "The asymmetric 45.0° boundary (4 -4 1)/(-1 -14 10) (Σ99) in cubic conductors"], "method_of_the_energies": "Plane-wave PAW DFT in our DFT code, at 0 K, without vibrations or spin–orbit coupling. The periodic cell has 324 atoms, and two boundaries about 15 Å apart, which an inversion makes alike. r²SCAN relaxed its atoms (to 0.015 eV/Å, on a coarser mesh, and without the program's test for saddles) and its third vector. The energies are single points on a mesh of 14 k-points in the whole zone, in a single layer along the normal, with a Gaussian smearing of 0.15 eV extrapolated to none, and with the search for lower electronic states on. Those in PBEsol and RPBE are on r²SCAN's structures, scaled evenly to each method's own bulk volume. The plane waves fade out smoothly around 450 eV in r²SCAN, 450 eV in PBEsol and 450 eV in RPBE. The boundary's energy is the excess over the perfect crystal, on the same k-points in the plane, so that much of their error cancels.", "method_of_the_resistance": "Landauer transmission at zero bias between two semi-infinite perfect crystals, from plane-wave PAW DFT in our DFT code, in r²SCAN, PBEsol and LAK (the meta-GGA of Lebeda, Aschebrock and Kümmel), all on one structure. The junction's potential comes from a slab of 493 atoms, with about 15 Å or more of each crystal, k-points that span 38 Å or more, a Gaussian smearing of 0.1 eV and no search for lower electronic states. Each crystal's potential comes from a bulk run of its own. The plane waves fade out smoothly around 450 eV in r²SCAN, 300 eV in PBEsol and 570 eV in LAK. The conductance per area, G, is averaged over the electrons' energies at 300 K, with the atoms at rest, and is summed over 34 inequivalent k-points in r²SCAN, on a fixed mesh of 8×8. With G₁ and G₂ the perfect crystals' ballistic conductances, the specific resistance is 1/G − (1/G₁ + 1/G₂)/2, a formula that takes the arriving electrons' directions to be randomised. 1 fΩ m² is 10⁻¹⁵ Ω m². The junction is one boundary of the periodic cell, cut midway to the next on each side, and not relaxed again. The program's second, refined self-consistent run was left out.", "structure_found_by": "Learned potentials only proposed the structures. 2 independent searches, and one more from their best, made 2,099 trials on the learned NEP89 and PET-MAD-XS, many with annealing, that varied the grains' slide and the boundary's number of atoms. The learned PET-MAD ranked the best. r²SCAN relaxed 5 candidates, and this is the lowest that ended soundly, as the relaxation's mesh ranked them. No larger repeat was tried, and the search kept the boundary to a layer about 10 Å thick.", "tests": "These tests began from our usual meshes, which have a single layer of k-points along the normal. We tested one randomly drawn high-angle boundary in each of nine conductors, in r²SCAN. Grains about 1.7 times as thick changed the energy by at most 3%. Outside MoSi2, they changed the resistance by 4% in Cu and by under 2% in the rest. In six, 18 Å of each crystal in place of 11, and a finer sum over k-points, each changed the resistance by under 1%. MoSi2's changed by 7% with a longer slab and by 2% with a finer sum. Searches twice as long, from other seeds, changed the energy by at most 1.9% for eight boundaries in elemental metals and eight in compounds, but two of their resistances by 5 and 9%. For one boundary each in CoAl, RhAl, IrAl, NiSi and NiSi2, 22 Å of each crystal in place of 15 changed the resistance by at most 0.4%, though a crystal's potential had strayed by up to 0.5 eV. On 15 ordered grain boundaries in 11 conductors, 25 Å of each crystal in the slab changed the resistance by at most 0.5%. As a second code, SIESTA with TBtrans repeated 21 of our smaller general boundaries and faults in PBEsol, on the same structures and by the same formula. Of those, 9 had guests, and all were drawn at random. Our DFT code's whole resistance differed from SIESTA's by a median 0.9%, and by at most 19%.", "lab_check": "This method missed its lab check. As a share of what measured polycrystals show for each boundary crossed, which is itself uncertain by up to twofold, the median resistance of three to five clean general boundaries was about 110% in Al, 30% in Cu and 30% in Ni. Against less certain measurements it was about 110% in Ag, 50% in Au and 90% in Mo. In Zn the search gave too few boundaries to compare. Earlier studies by this method missed too, as real boundaries in bulk metals resisted more than the calculated ones. These energies haven't been compared with measurements.", "geometry": {"chosen": "At random, from the boundaries with unlike planes on the two sides that fit a small periodic cell, are turned by over 15° and lie over 10° from a symmetric one, leaving out those near Σ3 to Σ11. It stands for a general boundary, but isn't a draw from a real film's.", "lower grain": {"plane": "(4 -4 1)", "along_x": "[0 -1 -4]"}, "upper grain": {"plane": "(-1 -14 10)", "along_x": "[-2 -2 -3]"}, "disorientation_deg": 45.0, "that_smallest_equivalent_rotation's_axis_from_the_boundary's_normal_deg": 90, "sigma": 99, "largest_strain_of_either_grain_in_the_plane_percent": 0.0, "r²SCAN_lattice_constants_A": [3.151, 3.151, 3.151]}, "energy_J_m2": {"r²SCAN": 2.23, "PBEsol": 2.17, "RPBE": 1.99}, "resistance": {"r²SCAN": {"specific_resistance_fOhm_m2": 0.936, "conductance_per_fOhm_m2": 0.5613, "perfect_crystal's_ballistic_conductance_per_fOhm_m2": {"lower grain": 1.18, "upper grain": 1.19}, "percent_of_channels_reflected": {"lower grain": 52.3, "upper grain": 52.8}, "percent_that_must_reflect_for_want_of_a_channel_at_the_same_wavevector_of_this_cell": {"lower grain": 4.0, "upper grain": 5.0}, "change_in_the_resistance_on_every_other_k_point_percent": 0.2}, "PBEsol": {"specific_resistance_fOhm_m2": 0.894, "conductance_per_fOhm_m2": 0.5843, "perfect_crystal's_ballistic_conductance_per_fOhm_m2": {"lower grain": 1.22, "upper grain": 1.23}, "percent_of_channels_reflected": {"lower grain": 52.0, "upper grain": 52.4}, "percent_that_must_reflect_for_want_of_a_channel_at_the_same_wavevector_of_this_cell": {"lower grain": 4.0, "upper grain": 5.0}, "change_in_the_resistance_on_every_other_k_point_percent": 0.3}, "LAK": {"specific_resistance_fOhm_m2": 0.994, "conductance_per_fOhm_m2": 0.5338, "perfect_crystal's_ballistic_conductance_per_fOhm_m2": {"lower grain": 1.13, "upper grain": 1.14}, "percent_of_channels_reflected": {"lower grain": 52.9, "upper grain": 53.2}, "percent_that_must_reflect_for_want_of_a_channel_at_the_same_wavevector_of_this_cell": {"lower grain": 4.0, "upper grain": 5.0}, "change_in_the_resistance_on_every_other_k_point_percent": -0.5}}, "its_range_across_methods_as_percent_of_their_mean": 10.6, "resistivity_that_one_such_boundary_across_a_line_every_10_nm_would_add_uOhm_cm": {"r²SCAN": 9.36, "PBEsol": 8.94, "LAK": 9.94}, "resistance_over_that_of_a_wall_that_scatters_every_electron_at_random": {"r²SCAN": 1.1, "PBEsol": 1.1, "LAK": 1.1}, "copper_by_the_same_methods": {"of": "the same boundary", "specific_resistance_fOhm_m2": {"r²SCAN": 0.194, "PBEsol": 0.194, "LAK": 0.2}, "this_one's_over_that": {"r²SCAN": 4.8, "PBEsol": 4.6, "LAK": 5.0}}, "another_form_of_this_boundary": {"about": "In r²SCAN, the highest form on which one of the searches ended, as the relaxation's mesh ranked them.", "energy_J_m2": 2.23, "specific_resistance_fOhm_m2": 0.911}, "the_boundary": {"about": "In r²SCAN, against the perfect crystal with as many atoms. An atom is disturbed if its dozen or so nearest neighbours lie, as a root mean square, over 0.27 Å from their places on either side.", "repeat's_area_A2": 171.1, "excess_volume_A3_per_A2": 0.25, "disturbed_atoms_per_nm2": 33.3, "thickness_of_their_layer_A": 6.2, "change_in_pairs_within_3.8_A_per_nm2": {"Mo–Mo": -10.5}, "shortest_distances_A": {"Mo–Mo": {"here": 2.4, "in_the_bulk": 2.73}}, "roomiest_hole's_distance_to_its_atoms_A": {"here": 2.28, "in_the_bulk": 1.76}}, "structure": {"repeat_in_the_plane_A": [[12.991, 0.0, 0.0], [-2.2925, 13.1696, 0.0]], "lower_crystal": {"fills_the_heights_below_A": -0.137, "vectors_A": [[-0.7642, 4.3899, 0.0], [-12.2268, -4.3899, 0.0], [-1.1463, -2.461, 0.2742]], "atoms_A": [["Mo", 4.585, 10.975, 0.0]]}, "atoms_between_A": [["Mo", 4.586, 10.973, -0.007], ["Mo", 5.349, 6.585, 0.0], ["Mo", 6.112, 2.196, 0.007], ["Mo", 3.446, 8.507, 0.31], ["Mo", 2.675, 12.91, 0.312], ["Mo", 4.207, 4.121, 0.325], ["Mo", 1.534, 10.441, 0.591], ["Mo", 3.063, 1.67, 0.622], ["Mo", 2.304, 6.043, 0.626], ["Mo", -0.389, 12.373, 0.869], ["Mo", 0.39, 7.986, 0.872], ["Mo", 1.154, 3.601, 0.884], ["Mo", -1.526, 9.92, 1.101], ["Mo", 0.005, 1.148, 1.104], ["Mo", -0.753, 5.535, 1.109], ["Mo", 10.315, 7.463, 1.323], ["Mo", 9.539, 11.851, 1.326], ["Mo", 11.076, 3.081, 1.33], ["Mo", 9.92, 0.594, 1.57], ["Mo", 9.161, 5.013, 1.573], ["Mo", 8.395, 9.375, 1.573], ["Mo", 6.483, 11.285, 1.875], ["Mo", 7.254, 6.908, 1.878], ["Mo", 8.016, 2.514, 1.881], ["Mo", 5.354, 8.818, 2.165], ["Mo", 6.877, 0.04, 2.171], ["Mo", 6.11, 4.444, 2.193], ["Mo", 3.441, 10.737, 2.476], ["Mo", 4.193, 6.362, 2.512], ["Mo", 4.963, 1.992, 2.517], ["Mo", 2.277, 8.292, 2.798], ["Mo", 1.512, 12.704, 2.801], ["Mo", 3.057, 3.937, 2.866], ["Mo", 0.375, 10.244, 3.085], ["Mo", 1.942, 1.502, 3.127], ["Mo", 1.169, 5.88, 3.152], ["Mo", -1.508, 12.227, 3.302], ["Mo", -0.752, 7.801, 3.317], ["Mo", 0.026, 3.432, 3.32], ["Mo", 11.862, 0.981, 3.435], ["Mo", 10.33, 9.765, 3.453], ["Mo", 11.084, 5.37, 3.48], ["Mo", 9.887, 2.908, 3.709], ["Mo", 8.351, 11.655, 3.745], ["Mo", 9.152, 7.276, 3.758], ["Mo", 8.723, 0.336, 4.046], ["Mo", 8.025, 4.768, 4.047], ["Mo", 7.254, 9.161, 4.049], ["Mo", 6.189, 6.699, 4.389], ["Mo", 6.936, 2.285, 4.392], ["Mo", 5.361, 11.013, 4.429], ["Mo", 3.499, 13.002, 4.528], ["Mo", 4.265, 8.537, 4.589], ["Mo", 5.087, 4.241, 4.618], ["Mo", 2.188, 10.468, 4.915], ["Mo", 3.778, 1.73, 5.107], ["Mo", 3.034, 6.225, 5.146], ["Mo", 0.329, 12.521, 5.399], ["Mo", 1.895, 3.782, 5.444], ["Mo", 1.124, 8.128, 5.498], ["Mo", -0.837, 10.077, 5.546], ["Mo", -0.102, 5.691, 5.572], ["Mo", 11.727, 3.248, 5.585], ["Mo", 10.989, 7.656, 5.609], ["Mo", 0.734, 1.392, 5.617], ["Mo", 10.566, 0.816, 5.63], ["Mo", 10.294, 12.143, 5.63], ["Mo", 9.152, 9.682, 5.727], ["Mo", 9.766, 5.131, 5.82], ["Mo", 8.062, 6.956, 6.446], ["Mo", 2.651, 12.341, 6.754], ["Mo", 6.019, 1.721, 6.782], ["Mo", 6.519, 9.146, 6.785], ["Mo", 5.298, 6.678, 6.795], ["Mo", 7.22, 4.077, 6.813], ["Mo", 3.774, 9.528, 6.834], ["Mo", 5.23, 11.969, 6.898], ["Mo", 4.287, 4.141, 6.908], ["Mo", 8.62, 1.163, 7.196], ["Mo", 7.928, 11.522, 7.317], ["Mo", 10.002, 3.326, 7.626], ["Mo", 11.26, 5.893, 7.814], ["Mo", 9.646, 8.608, 7.818], ["Mo", 11.652, 0.738, 7.826], ["Mo", 10.798, 11.064, 7.901], ["Mo", -0.162, 3.192, 7.933], ["Mo", -0.553, 8.345, 7.952], ["Mo", 1.27, 0.342, 8.042], ["Mo", 0.466, 10.769, 8.066], ["Mo", 0.95, 5.628, 8.082], ["Mo", 2.343, 2.798, 8.239], ["Mo", 2.014, 8.082, 8.435], ["Mo", 3.834, 0.271, 8.667], ["Mo", 3.465, 5.477, 8.803], ["Mo", 3.089, 10.704, 8.902], ["Mo", 5.028, 2.725, 8.961], ["Mo", 4.615, 7.95, 8.971], ["Mo", 6.21, 5.223, 9.038], ["Mo", 6.547, -0.004, 9.104], ["Mo", 5.741, 10.395, 9.192], ["Mo", 7.268, 7.627, 9.269], ["Mo", 7.67, 2.449, 9.326], ["Mo", 6.919, 12.819, 9.459], ["Mo", 8.839, 4.862, 9.506], ["Mo", 8.404, 10.062, 9.642], ["Mo", 10.384, 2.066, 9.807], ["Mo", 10.022, 7.246, 9.877], ["Mo", 9.623, 12.452, 9.96], ["Mo", 11.574, 4.511, 10.034], ["Mo", 11.198, 9.727, 10.124], ["Mo", 0.113, 1.776, 10.233], ["Mo", -0.274, 6.975, 10.295], ["Mo", -0.692, 12.183, 10.387], ["Mo", 1.229, 4.247, 10.474], ["Mo", 0.828, 9.454, 10.545], ["Mo", 2.731, 1.509, 10.679], ["Mo", 2.354, 6.735, 10.78], ["Mo", 1.95, 11.943, 10.878], ["Mo", 3.888, 3.986, 10.969], ["Mo", 3.495, 9.195, 11.07], ["Mo", 5.418, 1.245, 11.173], ["Mo", 5.055, 6.456, 11.232], ["Mo", 4.661, 11.665, 11.34], ["Mo", 6.573, 3.724, 11.406], ["Mo", 6.178, 8.903, 11.476], ["Mo", 8.088, 0.955, 11.604], ["Mo", 7.708, 6.161, 11.643], ["Mo", 7.31, 11.358, 11.755], ["Mo", 9.234, 3.412, 11.848], ["Mo", 8.844, 8.606, 11.927], ["Mo", 10.765, 0.642, 12.044], ["Mo", 10.391, 5.848, 12.12], ["Mo", 9.993, 11.049, 12.213], ["Mo", 11.927, 3.107, 12.314], ["Mo", -1.453, 8.307, 12.392], ["Mo", 0.45, 0.345, 12.496], ["Mo", 0.075, 5.568, 12.587], ["Mo", -0.318, 10.77, 12.673], ["Mo", 1.601, 2.821, 12.778], ["Mo", 1.206, 8.028, 12.864], ["Mo", 3.114, 0.068, 12.963], ["Mo", 2.745, 5.288, 13.054], ["Mo", 2.351, 10.485, 13.149], ["Mo", 4.272, 2.541, 13.246], ["Mo", 3.897, 7.747, 13.328], ["Mo", 3.494, 12.956, 13.422], ["Mo", 5.421, 5.004, 13.506], ["Mo", 5.034, 10.206, 13.606], ["Mo", 6.948, 2.257, 13.697], ["Mo", 6.568, 7.458, 13.775], ["Mo", 6.176, 12.666, 13.879], ["Mo", 8.095, 4.714, 13.956], ["Mo", 7.699, 9.91, 14.048], ["Mo", 9.619, 1.958, 14.144], ["Mo", 9.234, 7.166, 14.222], ["Mo", 8.846, 12.368, 14.319], ["Mo", 10.765, 4.415, 14.407], ["Mo", 10.374, 9.62, 14.498], ["Mo", 12.293, 1.663, 14.596], ["Mo", -1.081, 6.874, 14.685], ["Mo", -1.468, 12.081, 14.775], ["Mo", 0.452, 4.134, 14.871], ["Mo", 0.056, 9.336, 14.967], ["Mo", 1.973, 1.383, 15.058]], "upper_crystal": {"fills_the_heights_above_A": 15.104, "vectors_A": [[-12.991, 0.0, 0.0], [2.2925, -13.1696, 0.0], [-0.3821, 5.2102, 0.0914]], "atoms_A": [["Mo", 1.973, 1.383, 15.058]]}}, "run_times": ["r²SCAN relaxation of the bulk, in our DFT code (1 atoms): 6 s on 16 vCPUs (AMD EPYC).", "search for the boundary's low forms, on the learned potentials NEP89, PET-MAD-XS and PET-MAD, 3 runs: 2,815 to 2,864 s each on 32 vCPUs (AMD EPYC, Intel Xeon).", "r²SCAN relaxation of a form of the boundary, in our DFT code, 5 runs (318 to 330 atoms): 495 to 835 s each on 32 vCPUs (AMD EPYC 9755, Intel Xeon).", "r²SCAN single points of the grains' perfect crystals, in our DFT code, 2 runs (1 atoms): 8 to 56 s each on 16 vCPUs (Intel Xeon, Intel Xeon 6975P-C).", "r²SCAN single point of the bicrystal, in our DFT code, 2 runs (322 to 324 atoms): 144 to 154 s each on one H100.", "PBEsol relaxation of the bulk, in our DFT code (1 atoms): 7 s on 16 vCPUs (AMD EPYC).", "PBEsol single point of the bicrystal, in our DFT code (324 atoms): 40 s on one H100.", "PBEsol single points of the grains' perfect crystals, in our DFT code (1 atoms): 49 s on 16 vCPUs (AMD EPYC 9755).", "RPBE relaxation of the bulk, in our DFT code (1 atoms): 9 s on 16 vCPUs (AMD EPYC).", "RPBE single point of the bicrystal, in our DFT code (324 atoms): 87 s on one H100.", "RPBE single points of the grains' perfect crystals, in our DFT code (1 atoms): 26 s on 16 vCPUs (AMD EPYC).", "r²SCAN transmission in our DFT code, 2 runs (492 to 493 atoms): 837 to 905 s each on one H100.", "PBEsol transmission in our DFT code (493 atoms): 472 s on one H100.", "LAK transmission in our DFT code (493 atoms): 1,444 s on one H100."]}